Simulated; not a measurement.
{"formula": "LiBaYCl6", "space_group": "P-31c", "property": "band gap", "method": {"name": "HSE06, without phonons or spin–orbit coupling, but for the values that name the coupling", "program": "dft"}, "notes": ["HSE06's band edges were sought on its k-mesh, at points where the ground state's bands lie at or near their edges, and where its own levels pointed to a narrower gap. So a place that symmetry doesn't fix is usually taken from those bands, and is only rough.", "Coordinates of k are in the reciprocal axes of the conventional cell."], "values": {"band_gap_eV": 6.66, "gap_type": "indirect", "valence_top_at": "near k = (0.33, 0, 0)", "conduction_bottom_at": "near k = (0.3, 0.29, 0.14)", "least_direct_gap_eV": 6.7, "least_direct_gap_at": "near k = (0.29, 0.24, 0.05)", "band_gap_with_spin_orbit_eV": 6.63}, "structure": {"cell": {"a": 6.715, "c": 13.202}, "sites": [["Li", "2c", "1/3", "2/3", 0.25], ["Ba", "2b", 0, 0, 0], ["Y", "2d", "2/3", "1/3", 0.25], ["Cl", "12i", 0.0076, 0.3725, 0.1368]], "relaxed_in": "r²SCAN+rVV10", "starting_structure": "a calculated one from the Alexandria database"}, "ground_state": {"method": "r²SCAN+rVV10", "program": "dft", "energy_above_hull_meV_per_atom": 51, "band_gap_eV": 5.73, "magnetic_order": "none"}, "notes_on_the_results": {"notes": ["The gap with spin–orbit coupling is HSE06's, less the 0.03 eV that the coupling takes from the gap in r²SCAN on this structure."], "on_the_method": {"known_error": "In our tests on 19 halides to which it gave over 6 eV, HSE06 was 2 eV narrower than the measured gap on average."}}, "run_times": {"this_property": ["HSE06 single point with band energies (18 atoms, 12 k-points, bands at 5 k-points): 29 s on 16 vCPUs (Intel Xeon).", "r²SCAN single point, 2 runs (18 atoms): 8 s (32 k-points) and 11 s (75 k-points) on 4 vCPUs (AMD EPYC).", "r²SCAN single point with band energies, 3 runs (18 atoms, 32 k-points): from 10 s (bands at 39 k-points) to 11 s (bands at 26 k-points) on 16 vCPUs, summing to 31 s.", "r²SCAN+SOC single point with band energies (18 atoms, 32 k-points, with a search for the band edges over many further k-points): 19 s on 16 vCPUs (Intel Xeon).", "Together these used 22 vCPU-minutes.", "Of these, the runs added for a study of the band edges with spin–orbit coupling (methods run: r²SCAN, r²SCAN+SOC) used 15 vCPU-minutes.", "A calculation may also rest on runs that weren't added for it."]}}